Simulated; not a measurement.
{"formula": "Ti2WSi2", "space_group": "P4/mbm", "property": "Bader charges", "method": {"name": "r²SCAN, with Bader's analysis of the density", "program": "our DFT code", "known_error": "In our tests on over 100 crystals, our DFT code's and VASP's mean charges of an element differed by 0.01 e in the median, and by about 0.3 e at most, in perchlorates, where our DFT code's match a calculation with all the electrons."}, "notes": ["A Bader charge is not an oxidation state: in a salt it's usually smaller, and in an alloy it also counts how the atoms share the space.", "Our own script averages the atoms' charges, and gives any maximum of the density on a bond between two like atoms of a non-metal or metalloid to those atoms.", "Electrons between the atoms, as in an electride, count as an atom's unless the density has a maximum there.", "The values leave out spin–orbit coupling."], "structure": {"cell": {"a": 6.511, "c": 3.458}, "sites": [["Ti", "4g", 0.1724, 0.6724, 0], ["W", "2b", 0, 0, 0.5], ["Si", "4h", 0.3716, 0.8716, 0.5]], "relaxed_in": "r²SCAN", "starting_structure": "a calculated one from the Alexandria database"}, "values": {"mean_charges_e": {"Ti": 1.33, "W": -0.31, "Si": -1.18}, "mean_basin_volumes_Å3": {"Ti": 9.8, "W": 19.8, "Si": 17.0}}, "ground_state": {"method": "r²SCAN", "program": "our DFT code", "energy_above_hull_meV_per_atom": 0, "magnetic_order": "none"}, "run_times": {"this_property": ["Our DFT code, r²SCAN single point with Bader charges (10 atoms, 576 k-points): 29 s on 4 vCPUs (AMD EPYC)."]}}